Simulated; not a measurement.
{"formula": "C6H6CuN5", "space_group": "Pmmn", "property": "surface energy and band edges", "of": {"face": "(0 1 0)", "termination": "2 H (out of NH2), with C at 0.63 Å, H at 1.27 Å, C at 1.46 Å, N (out of NH2) at 2.14 Å, CuC2N3 at 3.63 Å, NH2 at 5.10 Å, C at 5.72 Å, C at 5.81 Å, H at 5.99 Å, H at 6.35 Å, C at 6.54 Å, C at 6.63 Å and NH2 at 7.25 Å beneath it as cut"}, "method": {"name": "r²SCAN+rVV10 on a slab, with HSE06 for the band edges that are marked so", "program": "dft", "known_error": "In our tests on ten faces, ionisation energies were on average 0.4 eV off in HSE06 and 0.8 in r²SCAN, and up to 1.1 and 1.7 too low (MgO), and seven faces' affinities 0.3 and 0.4 eV off on average, and up to 0.9 and 1.2; the surface energy is untested."}, "notes": ["Layers, chains or molecules can stay where the learned potential left them, with forces under the limit, so the outer atoms' moves are unsure.", "The cut isn't flat, but goes round some atoms.", "The cut breaks no bond between nearest neighbours.", "The slab is bare and stoichiometric. A learned potential (PET-OMat) chose its cut and starting positions, from which r²SCAN+rVV10 relaxed it, with its middle held. A reconstruction may have been missed.", "The remaining notes are on the crystal's structure and ground state.", "The gap in r²SCAN+rVV10 is typically 20 to 30% too narrow, by our tests."], "structure": {"origin_choice": 2, "cell": {"a": 7.444, "b": 10.168, "c": 5.455}, "sites": [["Cu", "2a", 0.25, 0.25, 0.1265], ["C", "4e", 0.25, 0.0363, 0.526], ["C", "4e", 0.25, 0.5452, 0.7416], ["C", "4f", 0.5994, 0.25, 0.8174], ["N", "2b", 0.25, 0.75, 0.3016], ["N", "4e", 0.25, 0.1029, 0.3545], ["N", "4f", 0.041, 0.25, 0.913], ["H", "4e", 0.25, 0.0177, 0.9043], ["H", "8g", 0.1303, 0.6073, 0.7431]], "relaxed_in": "r²SCAN+rVV10", "starting_structure": "a measured one from the Crystallography Open Database", "slab": {"atoms": 108, "thickness_A": 30.5, "surface_cell": {"a": 5.45, "b": 7.44, "gamma": 90.0}}}, "values": {"surface_energy_J_per_m2": 0.18, "ionisation_energy_eV": 3.39, "electron_affinity_eV": -0.08, "ionisation_energy_hse06_eV": 4.25, "electron_affinity_hse06_eV": -0.57, "tensile_surface_stress_averaged_over_directions_N_per_m": -0.2, "outer_atoms_move_out_from_slab_middle_A": {"H": -0.22}}, "ground_state": {"method": "r²SCAN+rVV10", "program": "dft", "energy_above_hull_meV_per_atom": 281, "magnetic_order": "none"}, "notes_on_the_results": {"notes": ["The remaining notes are on the crystal's structure and ground state.", "Its volume ends 6% smaller than in the measured structure from which it began. The calculation leaves out thermal and zero-point expansion."]}, "run_times": {"this_property": ["The learned potential PET-OMat, first guess at the structure, which DFT may not use (36 atoms): 13 s on 4 vCPUs (AMD EPYC).", "The learned potential PET-OMat, screening and relaxations of candidate slabs, 4 runs: from 2.1 min (at most 128 atoms, 1 face) to 9.8 min (at most 128 atoms, 9 faces) on 16 vCPUs (Intel Xeon), summing to 26 min.", "r²SCAN+rVV10 relaxation in a fixed cell, 7 runs (cell with vacuum): from 17 s (72 atoms, 9 k-points, 7 steps) to 2.5 min (108 atoms, 6 k-points, 24 steps) on 16 vCPUs (AMD EPYC), summing to 8.1 min.", "r²SCAN+rVV10 single point, 10 runs (cell with vacuum): from 11 s (72 atoms, 6 k-points) to 55 s (180 atoms, 6 k-points) on 16 vCPUs, summing to 3.4 min.", "r²SCAN+rVV10 single point, 3 runs (36 atoms): from 22 s (36 k-points) to 26 s (30 k-points) on 4 vCPUs (Intel Xeon), summing to 72 s.", "r²SCAN+rVV10 single point with band energies, 3 runs (cell with vacuum): from 31 s (108 atoms, 12 k-points, bands at 22 k-points) to 94 s (180 atoms, 6 k-points, bands at 14 k-points) on 16 vCPUs (AMD EPYC), summing to 2.7 min.", "r²SCAN+rVV10 single point with band energies, 2 runs (36 atoms, bands at 1 k-point): 18 s (16 k-points) and 19 s (18 k-points) on 4 vCPUs (Intel Xeon).", "HSE06 single point, 4 runs: from 10 s (36 atoms, 18 k-points) to 86 s (108 atoms, 4 k-points, cell with vacuum) on 16 vCPUs (AMD EPYC), summing to 3.2 min.", "Together these used 12 vCPU-hours.", "These runs were for 4 cuts of its faces together."]}}